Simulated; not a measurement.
{"material": "amorphous SiO₂/largely crystalline HfO₂ with an oxide layer of Sr, at 10.9×10¹⁴ cations/cm²", "family": "thinner and thicker dipole layers between amorphous silica and largely crystalline hafnia", "design": {"dopant": "Sr", "codopant": null, "share": 50, "cations": 12}, "added_cations_1e14_per_cm2": {"Sr": 10.88}, "method": "Learned potentials made this structure. NEP89 quenched the two films, and PET-MAD relaxed them, and then, with every mass set to 25 u, melted the middle of the stack at 5000 K, held it at 3200 K for 4.5 ps, cooled it to 1400 K in 9 ps and then to 100 K, and relaxed it. r²SCAN at 500 eV (PAW, Γ point, dipole correction) then relaxed it for up to 12 steps, towards 0.12 eV/Å. Atoms tagged 0 stayed where the potentials put them, and those tagged 2 moved as one body. The undoped stacks' and crystalline oxides' values were calculated beforehand in the DFT code, with the same PAW files. A threshold shift is the vacuum step of a blank, which is the same stack with a layer of HfO₂, less this stack's. The blank's layer has as many cations as this one. What HSE06 adds to the blank is taken from a blank with eight. No cell was tested for whether bonds still join the silica to the hafnia.", "check_against_measurements": "At this dose the method failed its check. With La, Al and Y, mean shifts from the blank were 0.37 V off, where predicting no shift gives 0.29, though the three came out in the measured order. From the stack with no layer, which wasn't the check's zero, they were 0.20 V off. The measured values were interpolated or scaled from other doses, and the other elements and quantities are unchecked at this one. Measured with Sr alone, in other stacks: the most negative of five caps of unknown dose (Kirsch et al., Applied Physics Letters, 2008), whose shifts were 0.25 to 0.6 V in size (Sivasubramani et al., VLSI Symposium 2007).", "limits": "There is no silicon channel, gate metal or fixed charge, and the layer was put at the interface by hand. The potentials have no explicit long-range electrostatics. PET-MAD's energies favour large dipoles more than r²SCAN's do, so it probably exaggerates differences between layers. The slab's free faces can set its gap. The melt's height is fixed by an assumed volume for each oxide, which the added thickness mostly repeats.", "note": "This is one small glass. Its step scatters from glass to glass by 0.6 to 1.2 V, depending on the layer, so only the mean of many is a prediction. A state's shares are as the DFT code divides it among the atoms, and another division would give other shares.", "zero_of_the_shifts": "The blank only adds HfO₂ to HfO₂, which should shift nothing, yet its vacuum step lies 0.41 ± 0.05 V from that of the stack with no layer, for an unknown cause. So the zero of these shifts is unsure by about that much, and those from the blank were mostly more negative than the measured ones.", "threshold_shift_of_all_cells_V": {"mean": -1.608, "standard_error": 0.092, "cells": 128, "mean_from_the_stack_with_no_layer": -1.198}, "r2SCAN": {"vacuum_step_hafnia_less_silica_eV": 0.007, "slab_gap_eV": 3.371, "highest_filled_state_shares": {"Si": 0.0, "O": 0.96, "Hf": 0.04, "Sr": 0.0}, "lowest_empty_state_shares": {"Si": 0.32, "O": 0.63, "Hf": 0.0, "Sr": 0.04}, "threshold_shift_V": -2.257, "largest_force_left_eV_per_angstrom": 0.106, "dopants": {"Sr": {"effective_coordination_number": 5.27, "oxygen_bond_angstrom": 2.539, "share_of_its_oxygens_on_Si": 0.56, "share_of_its_oxygens_on_Hf": 0.47}}, "Si_O_Si_bridges": 40, "oxygens_on_one_Si": 16, "O_O_bonds": 0}, "structure_from_the_learned_potentials": {"cell_angstrom": [10.5, 10.5, 31.0], "elements": "Si O O O O Si Si O O O Si O Si O O Si Si O Si Si O O O O O O O Si O O Si O O O O O O O Si O Si Si O O Si O Si O O O O Si O O O O Si O O O Si O O Si O O Si O O Si Si Si O Hf Hf O O O O O O O O Hf O Hf O O O O O Hf O Hf O Hf O O O O O Hf Hf O O Hf Hf O O O O O Hf Hf O O O O Hf Hf O O O O Hf Hf O O O O Hf Hf O O Hf Hf O Hf Hf O O O Hf O O O O Sr O O Sr Sr Sr Sr O Sr O Sr O Sr O O Sr Sr Sr Sr O O", "tags": "000001011011011100101010101100101100001101100101011011011110000110100100221222121111112221212121122121112212111222111122122112111222222112212211111111111111111111111111", "positions_angstrom": [[2.89, 8.423, 6.061], [7.888, 6.806, 6.41], [8.286, 2.009, 7.388], [9.665, 8.575, 5.913], [4.387, 8.602, 5.486], [7.457, 2.988, 14.813], [6.776, 9.222, 8.943], [3.306, 3.312, 11.168], [2.206, 4.45, 13.422], [8.072, 8.752, 8.079], [7.513, 2.032, 11.905], [0.906, 6.316, 14.881], [1.938, 3.24, 7.128], [7.01, 0.337, 9.443], [9.702, 10.173, 14.023], [7.696, 7.585, 12.675], [1.843, 8.073, 8.603], [3.144, 2.26, 6.649], [9.208, 10.178, 12.522], [1.388, 6.0, 6.603], [4.351, 9.616, 11.14], [4.971, 0.527, 5.896], [2.257, 6.967, 12.638], [1.742, 9.541, 5.704], [7.812, 6.241, 11.834], [8.966, 5.626, 8.598], [8.757, 8.694, 11.944], [3.568, 3.771, 12.807], [0.643, 9.047, 8.061], [0.4, 2.81, 6.824], [10.148, 1.735, 10.466], [2.182, 4.626, 6.366], [4.28, 6.945, 10.872], [4.731, 4.86, 12.82], [7.006, 9.18, 5.651], [5.868, 2.868, 6.34], [1.496, 6.551, 8.135], [10.315, 5.756, 6.306], [2.67, 6.788, 11.098], [6.392, 8.183, 10.076], [8.16, 8.385, 6.485], [5.204, 8.326, 11.221], [6.76, 4.363, 15.357], [10.125, 0.452, 6.434], [8.85, 5.644, 6.974], [10.264, 0.416, 11.447], [0.329, 9.528, 6.524], [1.919, 7.981, 10.213], [4.987, 1.571, 8.4], [0.768, 2.854, 10.852], [1.998, 5.398, 10.534], [9.874, 1.693, 7.405], [8.708, 2.411, 10.835], [6.732, 1.69, 15.409], [2.157, 7.042, 5.626], [3.111, 8.114, 15.921], [3.388, 9.654, 15.503], [10.44, 5.57, 12.588], [7.778, 0.532, 12.438], [5.635, 9.435, 7.816], [4.702, 1.822, 6.807], [6.578, 3.609, 8.702], [3.113, 8.473, 7.678], [1.273, 5.808, 13.419], [9.047, 3.04, 15.09], [1.97, 3.516, 8.713], [2.015, 3.763, 10.304], [10.328, 1.296, 8.89], [8.047, 4.34, 6.51], [6.248, 1.814, 9.365], [7.188, 3.207, 7.232], [5.518, 9.542, 6.203], [3.534, 2.097, 23.686], [0.033, 0.627, 25.079], [0.096, 7.675, 21.373], [7.029, 2.097, 23.691], [5.278, 4.584, 25.456], [5.284, 7.026, 25.507], [7.986, 7.56, 14.237], [5.285, 9.834, 25.452], [4.566, 9.924, 14.433], [3.748, 2.211, 18.872], [8.708, 9.252, 17.068], [3.596, 9.228, 21.191], [8.26, 5.756, 20.471], [10.163, 5.499, 19.128], [0.03, 4.625, 23.499], [0.028, 7.348, 23.694], [0.038, 9.876, 23.495], [8.758, 3.038, 21.862], [1.786, 9.831, 25.45], [7.512, 7.708, 17.749], [3.531, 4.626, 23.501], [3.88, 5.516, 21.541], [0.031, 2.1, 23.693], [7.166, 4.208, 21.254], [1.737, 8.665, 21.892], [3.531, 7.346, 23.696], [8.779, 4.584, 25.455], [1.359, 5.524, 18.086], [7.036, 7.344, 23.688], [2.443, 0.659, 18.332], [2.67, 4.005, 18.104], [0.565, 5.904, 20.873], [1.785, 1.773, 25.503], [3.534, 0.627, 25.077], [3.5, 2.319, 20.899], [8.777, 7.029, 25.514], [3.348, 4.385, 20.045], [6.102, 7.791, 16.448], [10.335, 3.551, 19.42], [3.537, 9.871, 23.496], [7.032, 5.878, 25.083], [8.78, 3.214, 23.981], [9.414, 0.721, 20.259], [1.686, 1.259, 20.169], [6.866, 3.129, 19.719], [4.143, 4.724, 17.062], [7.03, 0.629, 25.082], [8.781, 8.464, 23.979], [3.513, 7.182, 20.653], [1.779, 4.581, 25.455], [8.785, 9.837, 25.447], [5.492, 8.598, 21.762], [9.57, 9.805, 18.851], [1.781, 8.462, 23.979], [3.149, 9.496, 19.282], [1.789, 3.05, 21.884], [7.637, 8.966, 19.474], [5.279, 1.778, 25.509], [5.28, 3.217, 23.981], [5.284, 8.462, 23.98], [1.775, 7.023, 25.509], [7.032, 9.874, 23.498], [0.027, 5.877, 25.084], [6.977, 7.453, 20.856], [10.328, 8.07, 19.426], [1.782, 3.215, 23.979], [3.528, 5.876, 25.086], [8.727, 6.078, 17.611], [8.779, 1.777, 25.508], [7.032, 4.622, 23.5], [0.042, 2.328, 20.925], [5.804, 5.845, 21.476], [3.789, 2.397, 13.572], [6.078, 8.061, 12.587], [2.0, 10.278, 14.842], [0.278, 1.482, 15.593], [1.998, 2.438, 17.035], [3.726, 0.069, 16.83], [6.978, 0.678, 21.258], [6.948, 9.786, 15.047], [0.487, 8.512, 15.674], [6.116, 4.964, 10.874], [4.448, 0.602, 21.161], [6.534, 4.511, 17.864], [6.182, 6.867, 19.039], [3.08, 0.326, 12.669], [5.133, 3.338, 21.861], [3.835, 7.391, 18.154], [8.707, 8.194, 21.852], [6.172, 2.25, 10.934], [9.1, 5.469, 14.812], [9.814, 6.548, 10.501], [4.415, 2.222, 15.835], [4.952, 6.39, 14.813], [7.318, 3.064, 13.101], [0.605, 10.471, 17.685]]}, "structure_after_r2SCAN": {"cell_angstrom": [10.5, 10.5, 31.0], "elements": "Si O O O O Si Si O O O Si O Si O O Si Si O Si Si O O O O O O O Si O O Si O O O O O O O Si O Si Si O O Si O Si O O O O Si O O O O Si O O O Si O O Si O O Si O O Si Si Si O Hf Hf O O O O O O O O Hf O Hf O O O O O Hf O Hf O Hf O O O O O Hf Hf O O Hf Hf O O O O O Hf Hf O O O O Hf Hf O O O O Hf Hf O O O O Hf Hf O O Hf Hf O Hf Hf O O O Hf O O O O Sr O O Sr Sr Sr Sr O Sr O Sr O Sr O O Sr Sr Sr Sr O O", "tags": "000001011011011100101010101100101100001101100101011011011110000110100100221222121111112221212121122121112212111222111122122112111222222112212211111111111111111111111111", "positions_angstrom": [[2.89, 8.423, 6.061], [7.888, 6.806, 6.41], [8.286, 2.009, 7.388], [9.665, 8.575, 5.913], [4.387, 8.602, 5.486], [7.433, 3.002, 14.718], [6.776, 9.222, 8.943], [3.23, 3.269, 11.204], [1.99, 4.409, 13.349], [8.072, 8.752, 8.079], [7.465, 2.057, 11.858], [0.882, 6.341, 14.87], [1.938, 3.24, 7.128], [7.018, 0.341, 9.42], [9.65, 10.229, 13.949], [7.716, 7.61, 12.639], [1.843, 8.073, 8.603], [3.144, 2.26, 6.649], [9.17, 10.209, 12.457], [1.388, 6.0, 6.603], [4.402, 9.641, 11.036], [4.971, 0.527, 5.896], [2.27, 6.95, 12.656], [1.742, 9.541, 5.704], [7.761, 6.277, 11.778], [8.966, 5.626, 8.598], [8.73, 8.735, 11.851], [3.415, 3.775, 12.852], [0.643, 9.047, 8.061], [0.4, 2.81, 6.824], [10.101, 1.773, 10.443], [2.182, 4.626, 6.366], [4.29, 6.961, 10.906], [4.537, 4.906, 12.892], [7.006, 9.18, 5.651], [5.868, 2.868, 6.34], [1.496, 6.551, 8.135], [10.315, 5.756, 6.306], [2.68, 6.786, 11.112], [6.404, 8.156, 10.046], [8.16, 8.385, 6.485], [5.229, 8.34, 11.196], [6.729, 4.31, 15.378], [10.125, 0.452, 6.434], [8.85, 5.644, 6.974], [10.229, 0.455, 11.402], [0.329, 9.528, 6.524], [1.935, 7.982, 10.213], [4.987, 1.571, 8.4], [0.687, 2.918, 10.823], [2.023, 5.408, 10.519], [9.874, 1.693, 7.405], [8.639, 2.425, 10.761], [6.674, 1.676, 15.179], [2.157, 7.042, 5.626], [2.908, 8.318, 15.933], [3.262, 9.785, 15.338], [10.356, 5.736, 12.538], [7.733, 0.56, 12.376], [5.635, 9.435, 7.816], [4.702, 1.822, 6.807], [6.578, 3.609, 8.702], [3.113, 8.473, 7.678], [1.179, 5.846, 13.393], [9.026, 3.08, 14.922], [1.97, 3.516, 8.713], [1.977, 3.776, 10.308], [10.328, 1.296, 8.89], [8.047, 4.34, 6.51], [6.255, 1.818, 9.347], [7.188, 3.207, 7.232], [5.518, 9.542, 6.203], [3.618, 2.365, 23.501], [0.117, 0.894, 24.894], [0.157, 8.068, 21.182], [7.113, 2.364, 23.505], [5.362, 4.852, 25.27], [5.368, 7.293, 25.321], [8.103, 7.633, 14.172], [5.369, 10.101, 25.267], [4.439, 9.714, 14.228], [3.78, 2.474, 18.611], [8.64, 9.481, 16.871], [3.669, 9.526, 21.017], [8.278, 6.012, 20.262], [10.152, 5.8, 19.023], [0.114, 4.892, 23.314], [0.112, 7.616, 23.508], [0.122, 10.143, 23.309], [8.837, 3.316, 21.663], [1.87, 10.098, 25.265], [7.455, 7.956, 17.581], [3.615, 4.893, 23.315], [3.949, 5.762, 21.38], [0.115, 2.367, 23.507], [7.215, 4.464, 21.087], [1.819, 9.006, 21.706], [3.616, 7.613, 23.511], [8.863, 4.852, 25.269], [1.351, 5.886, 17.968], [7.12, 7.612, 23.502], [2.435, 0.904, 18.136], [2.564, 4.286, 17.943], [0.544, 6.268, 20.73], [1.87, 2.04, 25.317], [3.618, 0.894, 24.892], [3.58, 2.603, 20.65], [8.861, 7.296, 25.328], [3.441, 4.688, 19.81], [6.04, 7.898, 16.28], [10.49, 3.861, 19.271], [3.622, 10.138, 23.31], [7.116, 6.146, 24.898], [8.864, 3.482, 23.796], [9.489, 1.013, 20.033], [1.764, 1.541, 19.974], [6.901, 3.402, 19.542], [4.01, 5.022, 16.862], [7.114, 0.896, 24.896], [8.865, 8.732, 23.793], [3.56, 7.453, 20.553], [1.863, 4.848, 25.269], [8.869, 10.105, 25.261], [5.564, 8.897, 21.579], [9.537, 10.097, 18.619], [1.865, 8.729, 23.793], [3.198, 9.773, 19.094], [1.891, 3.338, 21.679], [7.646, 9.244, 19.304], [5.363, 2.045, 25.324], [5.364, 3.484, 23.796], [5.368, 8.73, 23.794], [1.859, 7.291, 25.323], [7.116, 10.142, 23.312], [0.111, 6.144, 24.899], [7.018, 7.733, 20.708], [10.361, 8.412, 19.227], [1.866, 3.482, 23.794], [3.612, 6.144, 24.901], [8.704, 6.347, 17.457], [8.863, 2.045, 25.323], [7.117, 4.89, 23.314], [0.123, 2.602, 20.763], [5.865, 6.12, 21.335], [3.655, 2.422, 13.644], [6.104, 8.118, 12.57], [1.91, 10.342, 14.579], [0.39, 1.666, 15.33], [1.93, 2.712, 16.886], [3.646, 0.35, 16.53], [7.049, 0.901, 21.069], [6.842, 9.832, 14.852], [0.353, 8.634, 15.55], [6.058, 4.9, 11.047], [4.521, 0.895, 20.935], [6.391, 4.855, 17.785], [6.156, 7.161, 18.913], [3.114, 0.397, 12.522], [5.189, 3.627, 21.664], [3.675, 7.553, 18.111], [8.76, 8.493, 21.662], [6.103, 2.222, 10.913], [9.038, 5.539, 14.94], [9.754, 6.654, 10.456], [4.514, 2.562, 15.866], [4.511, 6.753, 14.732], [7.246, 3.148, 12.995], [0.606, 10.714, 17.471]]}, "run_times": ["melt and quench of 2 cells with the learned potential PET-MAD, 64 runs (168 atoms): 3,206 to 5,577 s each on 4 vCPUs (AMD EPYC, Intel Xeon).", "r²SCAN relaxation, 128 runs (168 atoms): 98 to 1,326 s each on 16 vCPUs (AMD EPYC, Intel Xeon).", "HSE06 single point, 4 runs (168 atoms): 426 to 1,154 s each on 16 vCPUs (AMD EPYC, Intel Xeon)."]}